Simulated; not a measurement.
{"formula": "Tl2SeF", "space_group": "P4/nmm", "property": "relaxed structure and formation energy", "method": {"name": "r²SCAN+rVV10", "program": "our DFT code"}, "notes": ["A learned potential took the relaxation's first steps, and DFT finished it. No distortion of lower symmetry was looked for, except any that an order of spins or orbitals brings, so the crystal may be unstable against one.", "The values with spin–orbit coupling rest on a further run, with no atom moved. All the others leave it out. In our tests on six compounds, our DFT code and VASP differed by 0.01 eV per atom on average in the coupling's effect on the formation energy.", "The hull is built from a list of measured and predicted phases of these elements, in the same method. Most of those were relaxed by a learned potential and then loosely by DFT, which in a few left the potential's cell as it was.", "Without spin–orbit coupling, which lowers free atoms of Tl, Pb, Bi and Po, the cohesive energy is too high.", "The states at the Fermi level are averaged over about 0.1 eV.", "A label such as Tl1 counts that element's sites, in the structure's order.", "The formation energy is relative to hcp Tl, trigonal Se and F₂ molecules."], "caution": "Some of these results are doubtful; see the notes after them.", "structure": {"origin_choice": 2, "cell": {"a": 4.092, "c": 12.527}, "sites": [["Tl", "2c", 0.25, 0.25, 0.1142], ["Tl", "2c", 0.25, 0.25, 0.3887], ["Se", "2c", 0.25, 0.25, 0.6327], ["F", "2a", 0.75, 0.25, 0]], "relaxed_in": "r²SCAN+rVV10", "before_relaxation": {"source": "a calculated one from the Alexandria database", "space_group": "P2_1/m", "cell": {"a": 4.219, "b": 4.204, "c": 13.364, "beta": 91.11}, "sites": [["Tl", "2e", 0.2438, 0.25, 0.3923], ["Tl", "2e", 0.7555, 0.25, 0.1025], ["Se", "2e", 0.7433, 0.25, 0.8766], ["F", "2e", 0.7497, 0.25, 0.4992]]}}, "values": {"formation_energy_eV_per_atom": -1.066, "energy_above_hull_meV_per_atom": 63, "cohesive_energy_eV_per_atom": 3.14, "band_gap_eV": 0.0, "states_at_fermi_level_per_eV_per_atom": 0.15, "unenhanced_sommerfeld_coefficient_mJ_per_K2_per_mol_of_atoms": 0.36, "density_g_per_cm3": 8.02, "volume_Å3_per_atom": 26.22, "magnetic_order": "none", "formation_energy_with_spin_orbit_eV_per_atom": -1.007, "band_gap_with_spin_orbit_eV": 0.0, "states_at_fermi_level_with_spin_orbit_per_eV_per_atom": 0.15, "dimensions_of_bonding": 3, "is_polar": false, "nearest_neighbours_Å": {"Tl–F": 2.5, "Tl–Se": 2.91}, "neighbours": {"Tl1": "4 F at 2.50 Å and 1 Tl at 3.44 Å [TlF₄, all to one side, with angles of 71 and 110°]", "Tl2": "5 Se (4 at 2.91 and 1 at 3.06 Å) and 1 Tl at 3.44 Å", "Se": "5 Tl (4 at 2.91 and 1 at 3.06 Å)", "F": "4 Tl at 2.50 Å"}, "lowest_mixture_of_other_formulas": [{"formula": "TlF", "space_group": "Pbcm", "share_of_atoms": 0.5, "formation_energy_eV_per_atom": -1.889, "structure_is_from": "the Materials Project"}, {"formula": "TlSe", "space_group": "I4/mcm", "share_of_atoms": 0.5, "formation_energy_eV_per_atom": -0.371, "structure_is_from": "the Materials Project"}], "energy_above_that_mixture_meV_per_atom": 63}, "notes_on_the_results": {"notes": ["The crystal's relaxation moved far from the starting structure.", "The crystal's relaxation began in space group P2_1/m with 8 atoms in the primitive cell, and ended within 0.03 Å of the higher symmetry of space group P4/nmm.", "Through its 4 F, Tl1 shares edges with 4 Tl, and corners with 4 Tl (Tl–F–Tl 110°). Through its 5 Se, Tl2 shares edges with 8 Tl, and corners with 4 Tl (Tl–Se–Tl 169°).", "The crystal's strongest bonds, judged by their lengths, formed layers before its relaxation, and now form a three-dimensional network. A bond that joins them, Tl–Tl, has shortened from 4.35 to 3.44 Å.", "No other structure of this formula was found to lie lower.", "No moments survive from a start with parallel spins."], "on_the_method": {"known_error": "On compounds with a large volume per atom in our tests, it missed measured formation enthalpies by 0.06 eV per atom and volumes by 1.7% on average. Its competing phases and elements may have used any of our builds. Put on one zero, their energies agreed within 0.13 meV per atom in nine of ten, but about one magnetic run in fifty ended in another state."}}, "run_times": {"relaxation_and_ground_state": ["The learned potential PET-MAD, first guess at the structure, which DFT may not use (8 atoms): 8 s on 4 vCPUs (Intel Xeon).", "Our DFT code, r²SCAN+rVV10 single point, 2 runs (8 atoms): 11 s (144 k-points, light settings) and 26 s (50 k-points, spin-polarised) on 4 vCPUs (Intel Xeon).", "Our DFT code, r²SCAN+rVV10 single point (8 atoms, 144 k-points, spin-polarised, light settings): 11 s on 16 vCPUs (Intel Xeon).", "Our DFT code, r²SCAN+rVV10 relaxation, 3 runs (8 atoms): from 13 s (196 k-points, 6 steps) to 26 s (432 k-points, 6 steps) on 16 vCPUs (Intel Xeon), summing to 55 s.", "Our DFT code, r²SCAN+rVV10 single point with band energies (8 atoms, 196 k-points, bands at 299 k-points): 15 s on 16 vCPUs (Intel Xeon).", "Our DFT code, r²SCAN+rVV10 single point with density of states (8 atoms, 96 k-points, 768-point k-mesh for the density of states): 12 s on 16 vCPUs (Intel Xeon).", "Our DFT code, r²SCAN+rVV10+SOC single point with density of states (8 atoms, 96 k-points, 768-point k-mesh for the density of states): 24 s on 16 vCPUs (AMD EPYC).", "Together these used 34 vCPU-minutes."]}}